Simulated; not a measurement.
{"formula": "LiNiPdF6", "space_group": "P4_2nm", "property": "relaxed structure and formation energy", "method": {"name": "r²SCAN+U (U = 2.4 eV on Ni)", "program": "dft", "known_error": "On oxides and halides with a U in our tests, it missed measured formation enthalpies by 0.03 eV per atom and volumes by 1% on average. Its competing phases and elements may have used any of our builds. Put on one zero, their energies agreed within 0.13 meV per atom in nine of ten, but about one magnetic run in fifty ended in another state."}, "notes": ["A learned potential took the relaxation's first steps, and DFT finished it. No distortion of lower symmetry was looked for, except any that an order of spins or orbitals brings, so the crystal may be unstable against one.", "The hull is built from a list of measured and predicted phases of these elements, in the same method. Most of those were relaxed by a learned potential and then loosely by DFT, which in a few left the potential's cell as it was.", "The energies of the metals with a U, and of O₂, F₂ and Cl₂, each have a shift that is fitted to measured formation enthalpies.", "In our tests on fluorides of Cr and Co, the method favoured the metal's higher valence by about 0.2 eV per metal atom, which bears on the energy above the hull.", "A label such as F1 counts that element's sites, in the structure's order.", "The formation energy is relative to bcc Li, Ni's fitted energy, fcc Pd (ferromagnetic in r²SCAN, unlike the real metal; the moments lower that metal by about 10 meV per Pd atom) and F₂'s fitted energy.", "Our list of phases has no other structure of this formula, so none was compared.", "Its gap is called direct or indirect in the zone of the magnetic cell, which is twice as large as the crystal's primitive cell and folds its bands.", "r²SCAN+U can choose the wrong magnetic order, or give one to a crystal that really has none."], "caution": "Some of these results are doubtful; see the notes after them.", "structure": {"cell": {"a": 4.635, "c": 9.433}, "sites": [["Li", "2a", 0, 0, 0], ["Ni", "2a", 0, 0, 0.3357], ["Pd", "2a", 0, 0, 0.6695], ["F", "4c", 0.1975, 0.1975, 0.4981], ["F", "4c", 0.1999, 0.1999, 0.8381], ["F", "4c", 0.1983, 0.1983, 0.1704]], "relaxed_in": "r²SCAN+U (U = 2.4 eV on Ni)", "before_relaxation": {"source": "a calculated one from the Alexandria database", "space_group": "P4_2nm", "cell": {"a": 4.679, "c": 9.635}, "sites": [["Li", "2a", 0, 0, 0], ["Ni", "2a", 0, 0, 0.3405], ["Pd", "2a", 0, 0, 0.6721], ["F", "4c", 0.1985, 0.1985, 0.5003], ["F", "4c", 0.2005, 0.2005, 0.8421], ["F", "4c", 0.2009, 0.2009, 0.1736]]}}, "values": {"formation_energy_eV_per_atom": -2.139, "energy_above_hull_meV_per_atom": 23, "band_gap_eV": 0.95, "gap_is_direct": false, "least_direct_gap_eV": 0.96, "density_g_per_cm3": 4.69, "volume_Å3_per_atom": 11.26, "magnetic_order": "antiferromagnetic", "kind_of_order_is_decided_in_this_method": true, "net_moment_μB_per_formula_unit": 0.0, "dimensions_of_bonding": 3, "is_polar": true, "nearest_neighbours_Å": {"Ni–F": 1.97, "Li–F": 1.98, "Pd–F": 1.98}, "neighbours": {"Li": "6 F (2 at 1.98, 2 at 2.01 and 2 at 2.07 Å) [LiF₆ octahedron, angles 78 to 100°]", "Ni": "6 F (2 at 1.97, 2 at 2.01 and 2 at 2.03 Å) [NiF₆ octahedron, angles 80 to 100°]", "Pd": "6 F (2 at 1.98, 2 at 2.06 and 2 at 2.07 Å) [PdF₆ octahedron, angles 77 to 102°]", "F1": "1 Li at 1.98 Å, 1 Ni at 2.01 Å and 1 Pd at 2.07 Å", "F2": "1 Ni at 1.97 Å, 1 Li at 2.01 Å and 1 Pd at 2.06 Å", "F3": "1 Pd at 1.98 Å, 1 Ni at 2.03 Å and 1 Li at 2.07 Å"}, "shortest_distances_of_other_pairs_Å": {"Li–Pd": 3.12, "Ni–Pd": 3.15, "Li–Ni": 3.17}, "lowest_mixture_of_other_formulas": [{"formula": "Li2PdF6", "space_group": "P4_2/mnm", "share_of_atoms": 0.5, "formation_energy_eV_per_atom": -2.31, "structure_is_from": "the Materials Project"}, {"formula": "NiF2", "space_group": "P4_2/mnm", "share_of_atoms": 0.333, "formation_energy_eV_per_atom": -2.309, "structure_is_from": "the Materials Project"}, {"formula": "PdF2", "space_group": "Pa-3", "share_of_atoms": 0.167, "formation_energy_eV_per_atom": -1.426, "structure_is_from": "the Materials Project"}], "energy_above_that_mixture_meV_per_atom": 23}, "notes_on_the_results": {"notes": ["Through its 6 F, Li shares edges with 1 Ni and 1 Pd, and corners with 4 Ni and 4 Pd. Through its 6 F, Ni shares edges with 1 Li and 1 Pd, and corners with 4 Li and 4 Pd. Through its 6 F, Pd shares edges with 1 Li and 1 Ni, and corners with 4 Li and 4 Ni.", "The PdF₂ in the mixture lies 2 meV per atom below its usual form, which is in space group P4_2/mnm (COD 2310524).", "The relaxed crystal is itself among the listed phases, one from Alexandria.", "In its magnetic order, a distortion strains the crystal by up to 1.8% and shifts atoms by up to 0.10 Å, which is averaged out in the structure that is given. Before that averaging, Pd has 6 F at 1.97 to 2.17 Å; Ni has 6 F at 1.94 to 2.05 Å.", "Occupations of the d shells' natural orbitals, out of 1 for each spin, with U = 2.4 eV on Ni: Ni, majority 1.00 × 3, 0.99 × 2 and minority 1.00 × 2, 0.99, 0.11, 0.10.", "The crystal has moments on Pd, which has no U, and in our tests on such compounds the gap in r²SCAN+U was typically a third of HSE06's."]}, "run_times": {"relaxation_and_ground_state": ["The learned potential PET-OMat, first guess at the structure, which DFT may not use (18 atoms): 7 s on 4 vCPUs (Intel Xeon).", "r²SCAN+U single point, 11 runs (18 atoms): from 22 s (100 k-points, light settings) to 59 s (192 k-points, spin-polarised) on 4 vCPUs (Intel Xeon), summing to 6.9 min.", "r²SCAN+U single point, 17 runs (spin-polarised): from 7 s (36 atoms, 75 k-points, light settings) to 1.7 min (36 atoms, 128 k-points) on 16 vCPUs, summing to 8.5 min.", "r²SCAN+U relaxation, 7 runs (spin-polarised): from 18 s (18 atoms, 100 k-points, 5 steps) to 3.2 min (36 atoms, 128 k-points, 6 steps) on 16 vCPUs (Intel Xeon), summing to 8.6 min.", "r²SCAN+U single point with band energies, 3 runs (36 atoms, 128 k-points, spin-polarised): from 36 s (bands at 22 k-points) to 3.9 min (bands at 117 k-points) on 16 vCPUs, summing to 5.1 min.", "Together these used 6.4 vCPU-hours."]}}